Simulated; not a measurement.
{"formula": "Cs2AgBiBr6", "space_group": "Fm-3m", "property": "the gap and the moments in a hybrid functional", "method": {"name": "a hybrid functional, starting from the crystal as relaxed in r²SCAN+rVV10", "program": "dft", "settings": {"hybrid": "r2SCAN0"}, "run_in": "r²SCAN0", "as_run": ["The DFT code calculated the crystal as relaxed in r²SCAN+rVV10, with no atom moved, in r²SCAN0, which has 25% exact exchange at every range, with the rest of exchange and correlation from r²SCAN."], "in_general": "Bands and any moments are made self-consistent in the hybrid from the ground state's magnetic order, with atoms held and without spin–orbit coupling. The less a crystal screens, the more exact exchange it needs. In our tests against 125 nonmagnetic solids' measured gaps, HSE06 was mostly nearer where PBE0 gave under 5 eV, which averaged 0.5 too wide. PBE0 was nearer above. Beyond 6.5 eV both fell short. The DFT code gives the levels and the moments, and our own scripts find the band edges among them.", "caveats": ["Spin–orbit coupling, which is left out, may narrow this gap. In our tests on 266 insulators with bismuth, pooled over methods from PBE and r²SCAN to hybrids and G₀W₀, it took 0.45 eV off the gap in the median, and up to 1.7."]}, "notes": ["The DFT code calculated the crystal as relaxed in r²SCAN+rVV10, with no atom moved, in r²SCAN0, which has 25% exact exchange at every range, with the rest of exchange and correlation from r²SCAN."], "structure": {"cell": {"a": 11.236}, "sites": [["Cs", "8c", 0.25, 0.25, 0.25], ["Ag", "4a", 0, 0, 0], ["Bi", "4b", 0.5, 0.5, 0.5], ["Br", "24e", 0.2472, 0, 0]], "relaxed_in": "r²SCAN+rVV10", "starting_structure": "a calculated one from the Materials Project"}, "values": {"band_gap_by_r²SCAN0_in_eV": 2.97}, "notes_on_the_results": {"notes": ["Band gap (r²SCAN0): 2.97 eV, indirect, from X to L. The least direct gap is 4.13 eV, at a point near k = (0.73, 0.52, 0.26). Spin–orbit coupling, which is left out, may narrow this gap. In our tests on 266 insulators with bismuth, pooled over methods from PBE and r²SCAN to hybrids and G₀W₀, it took 0.45 eV off the gap in the median, and up to 1.7. r²SCAN+rVV10's own gap is 1.60 eV, and its least direct gap is 2.68 eV. Here k is in the reciprocal axes of the conventional cell."]}, "run_times": {"this_calculation": ["r²SCAN0 single point with band energies (10 atoms, 3×3×3 k-mesh, bands at 4 k-points): 29 s on 16 vCPUs (AMD EPYC)."]}}